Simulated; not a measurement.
{"formula": "BaZnGa", "space_group": "P-6m2", "property": "magnetic ground state among collinear orders", "method": {"name": "r²SCAN", "program": "dft", "known_error": "On metals with no moment on V to Ni or in an f shell in our tests, it told rightly whether a magnet has a net moment or is an antiferromagnet in 4 of 7, gave moments to 7 of 18 that have no magnetic order, and made weak magnets' moments several times too large. Its competing phases and elements may have used any of our builds. Put on one zero, their energies agreed within 0.13 meV per atom in nine of ten, but about one magnetic run in fifty ended in another state."}, "notes": ["The moments are spins alone, and a site's is that within a sphere whose radius is about 0.4 of its atom's shortest bond."], "caution": "Some of these results are doubtful; see the notes after them.", "structure": {"cell": {"a": 4.399, "c": 5.129}, "sites": [["Ba", "1a", 0, 0, 0], ["Zn", "1d", "1/3", "2/3", 0.5], ["Ga", "1f", "2/3", "1/3", 0.5]], "relaxed_in": "r²SCAN", "starting_structure": "a calculated one from the Alexandria database"}, "values": {"magnetic_order": "ferromagnetic", "kind_of_order_is_decided_in_this_method": false, "net_moment_μB_per_formula_unit": 0.22, "magnetisation_T": 0.03, "site_moments_μB": {"Ba": 0.03, "Ga": 0.05}, "spin_polarisation_at_fermi_level_percent": -43, "list_of_orders": [{"order": "parallel spins", "energy_meV_per_magnetic_atom": 0}, {"order": "no moments", "energy_meV_per_magnetic_atom": 3.4}]}, "ground_state": {"method": "r²SCAN", "program": "dft", "energy_above_hull_meV_per_atom": 46}, "notes_on_the_results": {"notes": ["By their coarse meshes of k-points, the list's energies can be several meV off.", "The polarisation is averaged over about 0.1 eV, and is negative since it favours the minority spin.", "The magnetic order is undecided, since no order with opposed spins was tried. The values are for parallel spins. DFT often gives a metal weak moments that the real one lacks, so this one's may not be real.", "This is the lowest state found from two collinear starts. The list's distances and energies, per Ba or Ga atom, are from rougher runs with fewer k-points, on the structure relaxed from parallel spins. With the two compared states relaxed and with the full k-points, the best other state lies 3.0 meV per Ba or Ga atom higher."]}}